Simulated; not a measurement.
{"formula": "Al4Sb3As", "space_group": "P-43m", "property": "a dopant's or impurity's charge states, levels and formation energy", "of": {"defect": "Te on Sb's site"}, "series": ["Guests on Sb's site in Al4Sb3As (P-43m)", "Te on Sb's site in different crystals"], "results": {"r²SCAN+rVV10": {"method": {"name": "r²SCAN+rVV10 supercell at one k-point, searched from several starting structures in PBEsol, corrected for its size, and set against HSE06's band edges, with the energies of the states that are stable or nearly so from a larger supercell of 96 atoms at four k-points", "program": "VASP 6.6.1 for the supercells and the alignment of the band edges, and our DFT code for the host's permittivities, gap in HSE06 and competing phases, with our own scripts for the search, the relaxations and the size correction", "known_error": "As it's run here, 16 levels of single donors were 0.12 eV from measured ones on average, or 39% of their mean depth. It gave no value for 4 more, which may be the harder ones. The tests of the method as it's run here weren't blind: the calculation, and our rules for which values count, were refined after results on those cases had been seen, though nothing was fitted to them. With earlier builds and no larger supercell, a blind test missed our pass mark on 20 donors, whose depths were 0.15 eV from measured ones on average (75% of the mean depth). Formation energies were checked only for 8 interstitial 3d metals in Si, and were 0.43 eV (16%) from measured ones on average, and mostly too low.", "formation_energies": "They are VASP's, all shifted by under 0.01 eV, which is our DFT code's difference from it on single points at a charge of +1, each with its own elements. That is because VASP's PAW files here are lighter."}, "values": {"host_band_gap_in_HSE06_eV": 1.42, "stable_charges": [1, 0], "transition_levels": [{"charges": "+1/0", "rests_on": "a hydrogen-like model with r²SCAN's band mass", "above_valence_band_eV": 1.4, "below_conduction_band_eV": 0.02, "kind": "shallow donor"}], "formation_energy_with_fermi_level_at_valence_band_top_eV": {"+1": -0.59, "0": 0.81, "-1": 2.98}, "formation_energy_with_fermi_level_in_mid_gap_eV": 0.12, "growth_for_these_energies": {"favours_the_defect": "most", "chemical_potentials_from_elements_at_0_K_eV": {"Te": -0.88, "Sb": -0.48}, "in_equilibrium_with": ["the phases into which the crystal would decompose, in its place", "elemental Al", "solid AlSb from the Materials Project", "solid Al₇Te₁₀ from the Materials Project"]}}, "bader_charges": {"method": "Bader's partition of r²SCAN+rVV10's density in our DFT code, on VASP's structures and spins, in units of e. They are usually much smaller than formal charges.", "by_the_cell's_charge": {"+1": {"guest": -1.45, "atom_that_it_replaces": -1.87, "nearest_neighbours": [{"element": "Al", "count": 4, "mean_charge": 1.92, "in_the_perfect_crystal": 1.91}]}}}, "second_code": {"method": "Our DFT code repeated the stable states in r²SCAN+rVV10 as single points on VASP's structures and spins, with its own PAW files and its own energies of the elements. It then searched each for a lower electronic state, with the spin free and the atoms held. The structures, the band edges, any change in a larger supercell and any hydrogen-like estimate are taken from the first calculation, so those aren't checked.", "formation_energy_from_the_elements_in_mid_gap": {"VASP_eV": -0.28, "dft_eV": -0.28, "difference_as_percent": 0.0}, "search_by_charge": {"+1": "It found no state more than 0.05 eV lower."}}}, "HSE06": {"method": {"name": "HSE06 supercell at one k-point, with the atoms relaxed from where r²SCAN+rVV10 left them after a search in PBEsol, and corrected for its size, with r²SCAN+rVV10's changes of energy in a larger supercell of 96 atoms at four k-points", "program": "Our DFT code, after the semilocal runs in VASP 6.6.1, with our own scripts for the search, the relaxations and the size correction", "known_error": "As it's run here, 19 levels of single donors were 0.10 eV from measured ones on average, or 32% of their mean depth. It gave no value for 1 more, which may be the harder ones. The tests of the method as it's run here weren't blind: the calculation, and our rules for which values count, were refined after results on those cases had been seen, though nothing was fitted to them. With an earlier build of VASP, no larger supercell and the atoms held, a blind test missed our pass mark on 20 donors, whose depths were 0.13 eV from measured ones on average (59% of the mean depth)."}, "values": {"host_band_gap_eV": 1.42, "stable_charges": [1, 0], "transition_levels": [{"charges": "+1/0", "rests_on": "a hydrogen-like model with r²SCAN's band mass", "above_valence_band_eV": 1.4, "below_conduction_band_eV": 0.02, "kind": "shallow donor"}]}}, "DD-RSH-CAM": {"method": {"name": "DD-RSH-CAM supercell at one k-point, with the atoms relaxed from where r²SCAN+rVV10 left them after a search in PBEsol, and corrected for its size, with r²SCAN+rVV10's changes of energy in a larger supercell of 96 atoms at four k-points", "program": "Our DFT code, after the semilocal runs in VASP 6.6.1, with our own scripts for the search, the relaxations and the size correction", "known_error": "As it's run here, 20 levels of single donors were 0.15 eV from measured ones on average, or 50% of their mean depth, and mostly too deep. The tests of the method as it's run here weren't blind: the calculation, and our rules for which values count, were refined after results on those cases had been seen, though nothing was fitted to them. With an earlier build of VASP, no larger supercell and the atoms held, a blind test missed our pass mark on 17 donors, whose depths were 0.19 eV from measured ones on average (79% of the mean depth)."}, "values": {"host_band_gap_eV": 1.47, "stable_charges": [1, 0], "transition_levels": [{"charges": "+1/0", "rests_on": "a hydrogen-like model with r²SCAN's band mass", "above_valence_band_eV": 1.45, "below_conduction_band_eV": 0.02, "kind": "shallow donor"}]}}}, "agreement": "The functionals r²SCAN+rVV10, HSE06 and DD-RSH-CAM agree that this defect can turn positive (a donor level), and that it is stable at a charge of +1 and 0. A level counts here however deep it is, and needn't dope the crystal. The one level that can be compared is (+1/0): r²SCAN+rVV10, HSE06 and DD-RSH-CAM make it shallow by the same hydrogen-like model, and differ by under 1% of the gap. These results aren't independent: the hybrids start from r²SCAN+rVV10's structures and spins, or from each other's, and try no other charge, and r²SCAN+rVV10 takes HSE06's band edges.", "formation_energy_from_the_elements_in_mid_gap": {"about": "The guest comes from its element at 0 K, and any atom that it replaces returns to its own, so no compound limits their chemical potentials. The Fermi level is in the middle of HSE06's gap, and each method has its own lowest charge there. The elements have r²SCAN's structures and magnetic orders in each method, but for weak moments and moves worth under 0.05 eV, and any change that r²SCAN found in a larger supercell is added in each. Unless it's noted otherwise, the r²SCAN and rev-vdW-DF2 values are VASP's, shifted by our DFT code's difference from it on single points in r²SCAN. The HSE06 value comes from the same code and supercells as its levels, with no dispersion forces. The rev-vdW-DF2 value comes from single points in VASP on r²SCAN's structures and spins, at each charge within 0.5 eV of the lowest in r²SCAN. HSE06's and rev-vdW-DF2's formation energies haven't been checked against measurements.", "r²SCAN+rVV10": {"program": "VASP, shifted towards our DFT code", "charge": 1, "energy_eV": -0.28}, "HSE06": {"program": "our DFT code", "charge": 1, "energy_eV": -0.25, "by_charge_with_fermi_level_at_valence_band_top_eV": {"+1": -0.96}}, "rev-vdW-DF2": {"program": "VASP, shifted towards our DFT code", "charge": 1, "energy_eV": -0.26}, "agreement": {"on_the_sign": "they agree", "spread_eV": 0.03, "spread_as_percent_of_the_mean_size": 11}}, "explaining_quantities": {"about": "These are for the first supercell, and the charges that came out stable, except those whose energy is only an estimate. Each functional relaxes from the last one's structure, and stops once it's predicted to gain under 8 meV more (16 in r²SCAN, after its first step), so distances may be a few hundredths of an Å off its own minimum, or still the last one's. One k-point can split bonds that should be equal, by as much as 6% for a soft centre in a narrow gap, and so a splitting of that size doesn't show a real distortion. A guest's move off its site may be false too. Orbitals are Kohn–Sham ones at the supercell's one k-point, which misses the band edges, and count from that functional's own valence-band top with no correction for the cell's charge, so they aren't transition levels. The nearest atoms needn't all be bonded.", "host_band_edges_on_r²SCAN+rVV10's_structure_with_the_mean_potentials_aligned": {"r²SCAN+rVV10": {"valence_band_top_eV": 0.0, "conduction_band_bottom_eV": 1.13}, "HSE06": {"valence_band_top_eV": -0.26, "conduction_band_bottom_eV": 1.17}}, "host_static_permittivity_in_r²SCAN_principal_values": [11.3, 11.3, 11.3], "r²SCAN+rVV10": {"moments_and_shares": "within VASP's atomic spheres", "nearest_atoms_of_the_replaced_atom_Å": {"Al": [2.65, 2.65, 2.65, 2.65]}, "by_charge": {"+1": {"no_atom_moved_in_this_functional": true, "nearest_atoms_Å": {"Al": [2.73, 2.73, 2.73, 2.73]}, "guest_off_its_site_Å": 0.0, "largest_move_of_a_host_atom_Å": 0.08, "the_cell's_moment_μB": 0, "highest_filled_orbital": {"eV": -0.57, "percent_on_the_guest": 1}, "lowest_empty_orbital": {"eV": 1.54, "percent_on_the_guest": 6}}}}, "HSE06": {"moments_and_shares": "Hirshfeld's and Voronoi's, in our DFT code", "nearest_atoms_of_the_replaced_atom_Å": {"Al": [2.65, 2.65, 2.65, 2.65]}, "by_charge": {"+1": {"no_atom_moved_in_this_functional": true, "nearest_atoms_Å": {"Al": [2.73, 2.73, 2.73, 2.73]}, "guest_off_its_site_Å": 0.0, "largest_move_of_a_host_atom_Å": 0.08, "the_cell's_moment_μB": 0, "highest_filled_orbital": {"eV": -0.61, "percent_on_the_guest": 1}, "lowest_empty_orbital": {"eV": 1.88, "percent_on_the_guest": 3}}}}, "DD-RSH-CAM": {"moments_and_shares": "Hirshfeld's and Voronoi's, in our DFT code", "nearest_atoms_of_the_replaced_atom_Å": {"Al": [2.65, 2.65, 2.65, 2.65]}, "by_charge": {"+1": {"no_atom_moved_in_this_functional": true, "nearest_atoms_Å": {"Al": [2.73, 2.73, 2.73, 2.73]}, "guest_off_its_site_Å": 0.0, "largest_move_of_a_host_atom_Å": 0.08, "the_cell's_moment_μB": 0, "highest_filled_orbital": {"eV": -0.61, "percent_on_the_guest": 1}, "lowest_empty_orbital": {"eV": 1.92, "percent_on_the_guest": 3}}}}}, "structure": {"host": {"relaxed_in": "r²SCAN+rVV10", "relaxed_by": "our DFT code", "cell": {"a": 6.035}, "sites": [["Al", "4e", 0.2401, 0.2401, 0.2401], ["Sb", "3c", 0, 0.5, 0.5], ["As", "1a", 0, 0, 0]], "starting_structure": "an ordered model of a disordered alloy, made by putting other elements into a structure from the Materials Project or the Crystallography Open Database and relaxing it with the learned potential PET-OMat"}, "defect_in_r²SCAN+rVV10": {"supercell_vectors_Å": [[-6.035, -6.035, 6.035], [-6.035, 6.035, 6.035], [-6.035, 0.0, -12.07]], "the_16_nearest_atoms_from_the_guest_by_charge_Å": {"+1": [["Al", 1.5, -1.61, -1.62], ["Al", -1.49, 1.62, -1.62], ["Al", -1.49, -1.61, 1.62], ["Al", 1.5, 1.62, 1.62], ["Sb", -3.01, -3.01, -0.02], ["As", -0.01, -3.01, -3.02], ["As", 0.02, -3.01, 3.02], ["Sb", 3.02, -3.01, 0.02], ["Sb", -3.01, -0.02, -3.02], ["Sb", -3.01, 3.02, 0.02], ["Sb", -3.01, 0.02, 3.02], ["Sb", 3.02, 3.02, -0.02], ["Sb", 3.02, -0.02, 3.02], ["As", 0.01, 3.02, -3.02], ["As", -0.01, 3.02, 3.02], ["Sb", 3.02, 0.02, -3.03]]}}}, "notes": {"on all the methods": ["Charges from +1 to −1 were calculated, in a supercell of 48 atoms whose images lie 10.5 Å apart. There, at one mean-value k-point, away from Γ, VASP relaxed 16 defect structures with PBEsol, and then, with r²SCAN+rVV10, the best at each charge that the defect held. A relaxation stops, often at its first step in the second functional, once it is predicted to gain under 4 meV more in the first or 8 meV in the second (16 after its first step), and that gain is counted. One that runs out of steps may have up to 50 meV left. The size correction (after Kumagai and Oba) uses a static permittivity of 11.3. Of the structures in PBEsol, 4 began from random distortions, at a charge of +1. Where PBEsol left other forms near the best there, the lowest few were relaxed in r²SCAN+rVV10 too. Last, two in PBEsol began from the best structure of a nearby charge. That stage found no clearly lower state that is counted.", "At a charge of +1, it has 4 Al at 2.73 Å, where Sb had 4 Al at 2.65 Å.", "At a charge of −1 the extra electrons spread widely from each of the search's usual starting structures that settled in PBEsol, whose conduction band lies too low. So three distorted starting structures were relaxed again at a k-point where that band lies 0.26 eV higher. The lowest structure that kept those electrons localised was relaxed in r²SCAN+rVV10 at the usual k-point, and kept them there too.", "Only the nearest neighbours are listed, so longer bonds may be left out.", "Every value leaves out spin–orbit coupling, which in r²SCAN+rVV10 narrows the host's gap by 0.18 eV (16%).", "The host was relaxed with its symmetry kept. On a coarser k-mesh that both codes took, VASP's gap with the supercell's PAW files differs from our DFT code's in HSE06 by +0.018 eV (+1.3%), and in DD-RSH-CAM by +0.088 eV (+6.0%). The conduction-band bottom is set by our DFT code's gap, so depths below it from VASP's cells would change by as much against VASP's own.", "DD-RSH-CAM's share of exact exchange comes from the electronic permittivity in r²SCAN, and wasn't made self-consistent. Fitted to the screening in the random-phase approximation on r²SCAN's bands, its inverse range is 1.16 Å⁻¹.", "The search can still miss a lower structure. In 91 settled defects of a random sample, twelve further random starting structures at each charge that they held lowered the least energy at some Fermi level by over 0.1 eV in 11, in r²SCAN's first supercell. The median of those falls was 0.4 eV (17% of the gap), and the largest 1.9 eV. Counting unstable charges too, 27 of 424 states fell by over 0.1 eV. This record's values include no such further random structures.", "To scale any error here, 0.1 eV is 7% of this crystal's gap in HSE06. The tests and other runs of ours that the methods' notes cite mostly used earlier builds of the programs."], "on r²SCAN+rVV10": ["Aligned by the mean electrostatic potential, HSE06's valence-band top lies 0.26 eV below r²SCAN+rVV10's, and its conduction-band bottom 0.04 eV above r²SCAN+rVV10's, whose gap is 1.13 eV with the supercell's settings. Unless it is said below, a deep level stays put while those edges move, so its depth changes by that edge's shift.", "With r²SCAN+rVV10, VASP also relaxed the states that are stable or nearly so in a larger supercell, of 96 atoms whose images lie 14.8 Å apart, and corrected them likewise. That changed their energies by −0.01 eV at +1. In that cell they and the perfect crystal were last relaxed with four k-points in place of one, which by itself changed their energies by up to 0.01 eV. The results include those changes, while the structures are the first cell's. Any other charge takes the change of the nearest one that was repeated. Counting from the valence-band top, the first cell alone gave (+1/0) shallow, about 0.021 eV from the conduction-band bottom by a hydrogen-like model.", "The level (+1/0) is shallow: no deeper state of its electron was found by a search that began in PBEsol, and a hydrogen-like model with a calculated band mass of 0.2 free-electron masses binds it by roughly 0.021 eV. No negative state was found to be stable in the gap (though the crossing (+1/−1) lies only 0.36 eV inside the conduction band).", "At a charge of −1 it or the atoms near it can rearrange, but the best such structure that was found misses being stable by 0.75 eV where it comes nearest: it has 3 Al at 2.68 Å, where Sb had 4 Al at 2.65 Å (of which 1 Al is now 4.10 Å away), and one Al atom has moved 1.5 Å away from the defect's site.", "These energies put the crystal 26 meV per atom above its competing phases of other formulas, which is within the functional's error, so it is taken as level with them, which narrows the chemical potentials' range or fixes them.", "With the Fermi level less than 0.59 eV above the valence-band top its energy is below zero, so it would form until it had pushed the Fermi level back.", "The chemical potentials rest on energies at 0 K in r²SCAN+rVV10, by our DFT code, of the elements, the host and any competing phases, each relaxed within its symmetry and searched for lower magnetic states in small cells. Those phases were picked from lists of known and predicted crystals by earlier calculations and learned potentials' estimates, so one may have been missed. Unmeasured cells that seem to be only the host with a little of the guest weren't counted."], "on HSE06": ["Our DFT code then relaxed the perfect cell and three of the defect's structures in HSE06, on the same lattice but without dispersion forces. The perfect cell's atoms moved by up to 0.01 Å, which gained 0.00 eV, and the defect's structures were given the same moves beforehand. The valence-band top and the gap of 1.42 eV are HSE06's by our DFT code for the crystal's own cell, whose atoms were relaxed likewise, but on a k-mesh and with its symmetry kept. That hardly changed the gap.", "At each structure's end our DFT code searched for a lower electronic state, with the net spin free. The atoms were held in that search, so it can miss a state that is lower only once they have moved. For the states that count it found none more than 0.03 eV lower.", "With r²SCAN+rVV10, VASP also relaxed the states that are stable or nearly so in a larger supercell, of 96 atoms whose images lie 14.8 Å apart, and corrected them likewise. That changed their energies by −0.01 eV at +1. In that cell they and the perfect crystal were last relaxed with four k-points in place of one, which by itself changed their energies by up to 0.01 eV. HSE06 wasn't run in that cell, and its energies at those charges are given the same changes. Any other charge takes the change of the nearest one that was repeated.", "As the Fermi level rises through the gap, the defect's charge goes from +1 to 0. (+1/0) is shallow: no deeper state of its electron was found, and a hydrogen-like model with a calculated band mass of 0.2 free-electron masses binds it by roughly 0.021 eV. No negative state was found to be stable in the gap (though the crossing (+1/−1) lies only 0.34 eV inside the conduction band).", "Counting from the valence-band top, the study from r²SCAN+rVV10's energies, in the same gap, has (+1/0) shallow, about 0.021 eV from the conduction-band bottom by a hydrogen-like model.", "At a charge of −1 it can rearrange, but the best such structure that was found misses being stable by 0.71 eV where it comes nearest: it has 3 Al at 2.66 to 2.69 Å, where Sb had 4 Al at 2.65 Å (of which 1 Al is now 4.07 Å away), and one Al atom has moved 1.5 Å away from the defect's site.", "In HSE06 some of the charge is in a band at a charge of 0, so that state is left out.", "The defect's own relaxation in HSE06 gained 0.00 eV at +1 and 0.01 eV at −1.", "These further numbers aren't settled. A state at a charge of 0 isn't counted, since some of the charge is in a band. If it is counted, then by HSE06's own states, at +1, 0 and −1, (+1/0) lies 0.23 eV inside the conduction band. The energy of so spread an electron depends on the cell. At its one k-point, the perfect crystal's lowest empty level lies 0.55 eV above the conduction-band bottom, and the electron gains up to 0.10 eV by exchange with itself.", "A shallow level's depth isn't the hybrid's own, since the model takes the mass and permittivity that the study in r²SCAN used."], "on DD-RSH-CAM": ["Our DFT code then relaxed the perfect cell and three of the defect's structures in DD-RSH-CAM, on the same lattice but without dispersion forces. The perfect cell's atoms hardly moved. The valence-band top and the gap of 1.47 eV are DD-RSH-CAM's by our DFT code for the crystal's own cell, whose atoms were relaxed likewise, but on a k-mesh and with its symmetry kept. That hardly changed the gap. DD-RSH-CAM's share of exact exchange falls from 100% at short range to 10% at long range, which is the inverse of the crystal's electronic permittivity, and is half way between at 0.4 Å.", "At each structure's end our DFT code searched for a lower electronic state, with the net spin free. The atoms were held in that search, so it can miss a state that is lower only once they have moved. For the states that count it found none more than 0.03 eV lower.", "With r²SCAN+rVV10, VASP also relaxed the states that are stable or nearly so in a larger supercell, of 96 atoms whose images lie 14.8 Å apart, and corrected them likewise. That changed their energies by −0.01 eV at +1. In that cell they and the perfect crystal were last relaxed with four k-points in place of one, which by itself changed their energies by up to 0.01 eV. DD-RSH-CAM wasn't run in that cell, and its energies at those charges are given the same changes. Any other charge takes the change of the nearest one that was repeated.", "As the Fermi level rises through the gap, the defect's charge goes from +1 to 0. (+1/0) is shallow: no deeper state of its electron was found, and a hydrogen-like model with a calculated band mass of 0.2 free-electron masses binds it by roughly 0.021 eV. No negative state was found to be stable in the gap (though the crossing (+1/−1) lies only 0.30 eV inside the conduction band).", "Counting from the valence-band top, the study from r²SCAN+rVV10's energies, in HSE06's gap of 1.4 eV, has (+1/0) shallow, about 0.021 eV from the conduction-band bottom by a hydrogen-like model.", "At a charge of −1 it can rearrange, but the best such structure that was found misses being stable by 0.63 eV where it comes nearest: it has 3 Al at 2.66 to 2.69 Å, where Sb had 4 Al at 2.65 Å (of which 1 Al is now 4.05 Å away), and one Al atom has moved 1.5 Å away from the defect's site.", "In DD-RSH-CAM some of the charge is in a band at a charge of 0, so that state is left out.", "The defect's own relaxation in DD-RSH-CAM gained 0.00 eV at +1 and 0.01 eV at −1.", "These further numbers aren't settled. A state at a charge of 0 isn't counted, since some of the charge is in a band. If it is counted, then by DD-RSH-CAM's own states, at +1, 0 and −1, (+1/0) lies 0.16 eV inside the conduction band. The energy of so spread an electron depends on the cell. At its one k-point, the perfect crystal's lowest empty level lies 0.55 eV above the conduction-band bottom, and the electron gains up to 0.17 eV by exchange with itself.", "A shallow level's depth isn't the hybrid's own, since the model takes the mass and permittivity that the study in r²SCAN used."]}, "run_times": ["HSE06 single point, with a search for lower states, in our DFT code (48 atoms): 87 s on 8 vCPUs (AMD EPYC).", "HSE06 relaxation, with a search for lower states, in our DFT code (48 atoms): 15 s on one H200.", "HSE06 band edges of the host in our DFT code (8 atoms): 7 s on 16 vCPUs (AMD EPYC).", "HSE06 relaxation of the host's own cell in our DFT code (8 atoms): 12 s on 8 vCPUs (Intel Xeon).", "HSE06 band edges of the host in our DFT code (8 atoms): 7 s on 8 vCPUs (AMD EPYC).", "HSE06 relaxation, with a search for lower states, in our DFT code, 3 runs (48 atoms): 141 to 333 s each on 8 vCPUs (AMD EPYC, Intel Xeon).", "DD-RSH-CAM single point, with a search for lower states, in our DFT code (48 atoms): 124 s on 8 vCPUs (AMD EPYC).", "DD-RSH-CAM relaxation, with a search for lower states, in our DFT code, 4 runs (48 atoms): 78 to 210 s each on 8 vCPUs (AMD EPYC).", "DD-RSH-CAM band edges of the host in our DFT code (8 atoms): 8 s on 16 vCPUs (AMD EPYC).", "DD-RSH-CAM relaxation of the host's own cell in our DFT code (8 atoms): 22 s on 8 vCPUs (Intel Xeon).", "DD-RSH-CAM band edges of the host in our DFT code (8 atoms): 44 s on 8 vCPUs (Intel Xeon).", "HSE06 single point of a reference in our DFT code, 2 runs (2 to 3 atoms): 18 to 22 s each on 8 vCPUs (AMD EPYC).", "r²SCAN+rVV10 single point, with a search for lower states, in our DFT code, 2 runs (48 atoms): 94 to 114 s each on 8 vCPUs (Intel Xeon).", "r²SCAN+rVV10 single point of a reference in our DFT code, 2 runs (2 to 3 atoms): 12 to 18 s each on 8 vCPUs (AMD EPYC, Intel Xeon)."]}